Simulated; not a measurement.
{"material": "amorphous Ge₀.₆Si₀.₄O₂ on GaN", "family": "amorphous insulators on GaN and silicon carbide", "design": {"channel": "GaN", "host": "Ge", "guest": "Si", "share": 0.4, "nitrogen": 0}, "what": "one periodic stack of amorphous Ge₀.₆Si₀.₄O₂ and GaN(0001), with two interfaces", "formula": "Ga120Ge24H18N120O89Si16", "method": "Quenched from the melt with the learned potential PET-MAD, and partly relaxed in r²SCAN with the channel's inner planes held. The barriers use this stack's line-up, HSE06 edges for the channel, and dielectric-dependent PBE0 edges for the vibrating glass. The channel is two mirrored halves, whose backs are capped with hydrogen and face each other across a gap.", "check_against_measurements": {"summary": "Barriers for holes were compared with 18 photoemission values from three groups, mostly of simple oxides on GaN. A change of insulator within one group's values was 0.63 eV off, against 1.03 eV for predicting no change, but among the metal oxides alone it was hardly better than predicting no change. Barriers for electrons failed the same check (1.6 eV off, no better than no change), and oxynitrides, the interface's own dipole and the other properties are unchecked.", "properties": {"barrier for holes": {"bar": "missed, with an error in a change of 0.63 eV, where 0.5 was allowed and predicting no change gives 1.03", "least_change_taken_as_resolved": "0.65 eV"}}, "failed": {"barrier for electrons": "an error in a change of 1.63 eV, against a bar of 0.50 and 1.60 for predicting no change"}}, "known_limit": "Against 12 measured cases on GaN and SiC, ten of this method's conduction edges were within about 0.8 eV, as often high as low. MgO's was about 3 eV too low, and that of an oxide of Al and Ti 1.5 eV too high. So a change in the barrier for electrons between insulators was no better than predicting none.", "caveats": ["By our own rule, a cell is partly crystallised if its cations' strongest Bragg peak is over half a perfect crystal's. Glassy ones have 0.15 to 0.4 of it, and some lie between.", "The hybrid's gaps of these glasses can miss those of real films by about 2 eV either way. Silica's is 9.9 eV against a measured 8.9 (Afanas'ev and Stesmans, 2000), and MgO's barriers on GaN are 2.3 eV for holes and 0.1 for electrons, against a measured 1.2 and 2.8 (Supardan and colleagues, 2019)."], "quench_ps": 13.8, "partly_crystallised": false, "strongest_bragg_peak_of_the_cations": 0.275, "barriers_ev": {"electrons": 1.885, "holes": 2.763}, "r2scan_gap_at_one_k_point_ev": 2.417, "largest_force_left_ev_angstrom": 0.044, "structure_from_learned_potential": {"lattice_angstrom": [[9.567, 5.524, 0.0], [-9.567, 5.524, 0.0], [0.0, 0.0, 50.001]], "sites_fractional": [["Ga", 0.998, 0.498, 0.5621], ["Ga", 0.1646, 0.8349, 0.5603], ["Ga", 0.9947, 0.9942, 0.5624], ["Ga", 0.1805, 0.3383, 0.5634], ["Ga", 0.3228, 0.6471, 0.562], ["Ga", 0.3306, 0.1703, 0.5596], ["Ga", 0.5046, 0.494, 0.5596], ["Ga", 0.6634, 0.8249, 0.5598], ["Ga", 0.5003, 0.0056, 0.5643], ["Ga", 0.672, 0.3307, 0.5602], ["Ga", 0.8379, 0.6642, 0.5586], ["Ga", 0.8297, 0.1586, 0.5606], ["N", 0.1682, 0.665, 0.549], ["N", 0.3332, 0.0025, 0.549], ["N", 0.1575, 0.1622, 0.5483], ["N", 0.3421, 0.4969, 0.5467], ["N", 0.4923, 0.8271, 0.5525], ["N", 0.505, 0.3308, 0.5473], ["N", 0.6661, 0.6619, 0.5474], ["N", 0.8283, 0.9912, 0.5476], ["N", 0.6659, 0.1615, 0.5476], ["N", 0.8345, 0.4965, 0.5469], ["N", 0.9983, 0.8341, 0.5468], ["N", 0.0033, 0.3302, 0.5509], ["Ga", 0.1665, 0.6662, 0.5096], ["Ga", 0.3337, 0.0006, 0.5097], ["Ga", 0.1645, 0.166, 0.5095], ["Ga", 0.334, 0.4991, 0.5084], ["Ga", 0.4984, 0.833, 0.5105], ["Ga", 0.5011, 0.3332, 0.5087], ["Ga", 0.6665, 0.6659, 0.5086], ["Ga", 0.8337, 0.9992, 0.5091], ["Ga", 0.6663, 0.1657, 0.5092], ["Ga", 0.8335, 0.4991, 0.5087], ["Ga", 0.9999, 0.8344, 0.5087], ["Ga", 0.0007, 0.3329, 0.5105], ["N", 0.0, 0.5, 0.4964], ["N", 0.1667, 0.8333, 0.4964], ["N", 0.0, 0.0, 0.4964], ["N", 0.1667, 0.3333, 0.4964], ["N", 0.3333, 0.6667, 0.4964], ["N", 0.3333, 0.1667, 0.4964], ["N", 0.5, 0.5, 0.4964], ["N", 0.6667, 0.8333, 0.4964], ["N", 0.5, 0.0, 0.4964], ["N", 0.6667, 0.3333, 0.4964], ["N", 0.8333, 0.6667, 0.4964], ["N", 0.8333, 0.1667, 0.4964], ["Ga", 0.0, 0.5, 0.4573], ["Ga", 0.1667, 0.8333, 0.4573], ["Ga", 0.0, 0.0, 0.4573], ["Ga", 0.1667, 0.3333, 0.4573], ["Ga", 0.3333, 0.6667, 0.4573], ["Ga", 0.3333, 0.1667, 0.4573], ["Ga", 0.5, 0.5, 0.4573], ["Ga", 0.6667, 0.8333, 0.4573], ["Ga", 0.5, 0.0, 0.4573], ["Ga", 0.6667, 0.3333, 0.4573], ["Ga", 0.8333, 0.6667, 0.4573], ["Ga", 0.8333, 0.1667, 0.4573], ["N", 0.1667, 0.6667, 0.4445], ["N", 0.3333, 1.0, 0.4445], ["N", 0.1667, 0.1667, 0.4445], ["N", 0.3333, 0.5, 0.4445], ["N", 0.5, 0.8333, 0.4445], ["N", 0.5, 0.3333, 0.4445], ["N", 0.6667, 0.6667, 0.4445], ["N", 0.8333, 1.0, 0.4445], ["N", 0.6667, 0.1667, 0.4445], ["N", 0.8333, 0.5, 0.4445], ["N", 0.0, 0.8333, 0.4445], ["N", 1.0, 0.3333, 0.4445], ["Ga", 0.1667, 0.6667, 0.4053], ["Ga", 0.3333, 1.0, 0.4053], ["Ga", 0.1667, 0.1667, 0.4053], ["Ga", 0.3333, 0.5, 0.4053], ["Ga", 0.5, 0.8333, 0.4053], ["Ga", 0.5, 0.3333, 0.4053], ["Ga", 0.6667, 0.6667, 0.4053], ["Ga", 0.8333, 1.0, 0.4053], ["Ga", 0.6667, 0.1667, 0.4053], ["Ga", 0.8333, 0.5, 0.4053], ["Ga", 0.0, 0.8333, 0.4053], ["Ga", 1.0, 0.3333, 0.4053], ["N", 0.0, 0.5, 0.3925], ["N", 0.1667, 0.8333, 0.3925], ["N", 0.0, 0.0, 0.3925], ["N", 0.1667, 0.3333, 0.3925], ["N", 0.3333, 0.6667, 0.3925], ["N", 0.3333, 0.1667, 0.3925], ["N", 0.5, 0.5, 0.3925], ["N", 0.6667, 0.8333, 0.3925], ["N", 0.5, 0.0, 0.3925], ["N", 0.6667, 0.3333, 0.3925], ["N", 0.8333, 0.6667, 0.3925], ["N", 0.8333, 0.1667, 0.3925], ["Ga", 0.0, 0.5, 0.3534], ["Ga", 0.1667, 0.8333, 0.3534], ["Ga", 0.0, 0.0, 0.3534], ["Ga", 0.1667, 0.3333, 0.3534], ["Ga", 0.3333, 0.6667, 0.3534], ["Ga", 0.3333, 0.1667, 0.3534], ["Ga", 0.5, 0.5, 0.3534], ["Ga", 0.6667, 0.8333, 0.3534], ["Ga", 0.5, 0.0, 0.3534], ["Ga", 0.6667, 0.3333, 0.3534], ["Ga", 0.8333, 0.6667, 0.3534], ["Ga", 0.8333, 0.1667, 0.3534], ["N", 0.1667, 0.6667, 0.3406], ["N", 0.3333, 1.0, 0.3406], ["N", 0.1667, 0.1667, 0.3406], ["N", 0.3333, 0.5, 0.3406], ["N", 0.5, 0.8333, 0.3406], ["N", 0.5, 0.3333, 0.3406], ["N", 0.6667, 0.6667, 0.3406], ["N", 0.8333, 1.0, 0.3406], ["N", 0.6667, 0.1667, 0.3406], ["N", 0.8333, 0.5, 0.3406], ["N", 0.0, 0.8333, 0.3406], ["N", 1.0, 0.3333, 0.3406], ["H", 0.3333, 1.0, 0.3202], ["H", 0.1667, 0.1667, 0.3202], ["H", 0.3333, 0.5, 0.3202], ["H", 0.5, 0.8333, 0.3202], ["H", 0.6667, 0.6667, 0.3202], ["H", 0.6667, 0.1667, 0.3202], ["H", 0.8333, 0.5, 0.3202], ["H", 0.0, 0.8333, 0.3202], ["H", 1.0, 0.3333, 0.3202], ["Ga", 0.9953, 0.4956, 0.0017], ["Ga", 0.1651, 0.829, 0.0017], ["Ga", 0.0033, 0.0022, 0.0008], ["Ga", 0.1683, 0.3347, 0.9975], ["Ga", 0.33, 0.6627, 0.9992], ["Ga", 0.3353, 0.1659, 0.0011], ["Ga", 0.5003, 0.5002, 0.9995], ["Ga", 0.6654, 0.8303, 0.0001], ["Ga", 0.503, 0.0001, 0.9979], ["Ga", 0.6693, 0.3353, 0.0015], ["Ga", 0.8352, 0.6675, 0.0007], ["Ga", 0.8273, 0.155, 0.0], ["N", 0.1645, 0.6625, 0.0135], ["N", 0.3359, 0.9997, 0.0123], ["N", 0.1732, 0.171, 0.0125], ["N", 0.3344, 0.4995, 0.0127], ["N", 0.4986, 0.8332, 0.0112], ["N", 0.4986, 0.3321, 0.0126], ["N", 0.6656, 0.666, 0.0132], ["N", 0.8331, 0.9929, 0.0137], ["N", 0.6648, 0.1651, 0.013], ["N", 0.8308, 0.5011, 0.0144], ["N", 0.0015, 0.8355, 0.0133], ["N", 0.9963, 0.3246, 0.0117], ["Ga", 0.1668, 0.6659, 0.0521], ["Ga", 0.3345, 0.0003, 0.0518], ["Ga", 0.1679, 0.1682, 0.0517], ["Ga", 0.3336, 0.4998, 0.0514], ["Ga", 0.4997, 0.8334, 0.0511], ["Ga", 0.4999, 0.3337, 0.0519], ["Ga", 0.6664, 0.6666, 0.0518], ["Ga", 0.8331, 0.9988, 0.0522], ["Ga", 0.6662, 0.166, 0.0518], ["Ga", 0.833, 0.5005, 0.0526], ["Ga", 0.9998, 0.8337, 0.0521], ["Ga", 0.9998, 0.3315, 0.0512], ["N", 0.0, 0.5, 0.0647], ["N", 0.1667, 0.8333, 0.0647], ["N", 0.0, 0.0, 0.0647], ["N", 0.1667, 0.3333, 0.0647], ["N", 0.3333, 0.6667, 0.0647], ["N", 0.3333, 0.1667, 0.0647], ["N", 0.5, 0.5, 0.0647], ["N", 0.6667, 0.8333, 0.0647], ["N", 0.5, 0.0, 0.0647], ["N", 0.6667, 0.3333, 0.0647], ["N", 0.8333, 0.6667, 0.0647], ["N", 0.8333, 0.1667, 0.0647], ["Ga", 0.0, 0.5, 0.1039], ["Ga", 0.1667, 0.8333, 0.1039], ["Ga", 0.0, 0.0, 0.1039], ["Ga", 0.1667, 0.3333, 0.1039], ["Ga", 0.3333, 0.6667, 0.1039], ["Ga", 0.3333, 0.1667, 0.1039], ["Ga", 0.5, 0.5, 0.1039], ["Ga", 0.6667, 0.8333, 0.1039], ["Ga", 0.5, 0.0, 0.1039], ["Ga", 0.6667, 0.3333, 0.1039], ["Ga", 0.8333, 0.6667, 0.1039], ["Ga", 0.8333, 0.1667, 0.1039], ["N", 0.1667, 0.6667, 0.1167], ["N", 0.3333, 1.0, 0.1167], ["N", 0.1667, 0.1667, 0.1167], ["N", 0.3333, 0.5, 0.1167], ["N", 0.5, 0.8333, 0.1167], ["N", 0.5, 0.3333, 0.1167], ["N", 0.6667, 0.6667, 0.1167], ["N", 0.8333, 1.0, 0.1167], ["N", 0.6667, 0.1667, 0.1167], ["N", 0.8333, 0.5, 0.1167], ["N", 0.0, 0.8333, 0.1167], ["N", 1.0, 0.3333, 0.1167], ["Ga", 0.1667, 0.6667, 0.1558], ["Ga", 0.3333, 1.0, 0.1558], ["Ga", 0.1667, 0.1667, 0.1558], ["Ga", 0.3333, 0.5, 0.1558], ["Ga", 0.5, 0.8333, 0.1558], ["Ga", 0.5, 0.3333, 0.1558], ["Ga", 0.6667, 0.6667, 0.1558], ["Ga", 0.8333, 1.0, 0.1558], ["Ga", 0.6667, 0.1667, 0.1558], ["Ga", 0.8333, 0.5, 0.1558], ["Ga", 0.0, 0.8333, 0.1558], ["Ga", 1.0, 0.3333, 0.1558], ["N", 0.0, 0.5, 0.1686], ["N", 0.1667, 0.8333, 0.1686], ["N", 0.0, 0.0, 0.1686], ["N", 0.1667, 0.3333, 0.1686], ["N", 0.3333, 0.6667, 0.1686], ["N", 0.3333, 0.1667, 0.1686], ["N", 0.5, 0.5, 0.1686], ["N", 0.6667, 0.8333, 0.1686], ["N", 0.5, 0.0, 0.1686], ["N", 0.6667, 0.3333, 0.1686], ["N", 0.8333, 0.6667, 0.1686], ["N", 0.8333, 0.1667, 0.1686], ["Ga", 0.0, 0.5, 0.2078], ["Ga", 0.1667, 0.8333, 0.2078], ["Ga", 0.0, 0.0, 0.2078], ["Ga", 0.1667, 0.3333, 0.2078], ["Ga", 0.3333, 0.6667, 0.2078], ["Ga", 0.3333, 0.1667, 0.2078], ["Ga", 0.5, 0.5, 0.2078], ["Ga", 0.6667, 0.8333, 0.2078], ["Ga", 0.5, 0.0, 0.2078], ["Ga", 0.6667, 0.3333, 0.2078], ["Ga", 0.8333, 0.6667, 0.2078], ["Ga", 0.8333, 0.1667, 0.2078], ["N", 0.1667, 0.6667, 0.2206], ["N", 0.3333, 1.0, 0.2206], ["N", 0.1667, 0.1667, 0.2206], ["N", 0.3333, 0.5, 0.2206], ["N", 0.5, 0.8333, 0.2206], ["N", 0.5, 0.3333, 0.2206], ["N", 0.6667, 0.6667, 0.2206], ["N", 0.8333, 1.0, 0.2206], ["N", 0.6667, 0.1667, 0.2206], ["N", 0.8333, 0.5, 0.2206], ["N", 0.0, 0.8333, 0.2206], ["N", 1.0, 0.3333, 0.2206], ["H", 0.3333, 1.0, 0.241], ["H", 0.1667, 0.1667, 0.241], ["H", 0.3333, 0.5, 0.241], ["H", 0.5, 0.8333, 0.241], ["H", 0.6667, 0.6667, 0.241], ["H", 0.6667, 0.1667, 0.241], ["H", 0.8333, 0.5, 0.241], ["H", 0.0, 0.8333, 0.241], ["H", 1.0, 0.3333, 0.241], ["O", 0.7999, 0.1747, 0.789], ["Si", 0.5799, 0.1908, 0.616], ["Ge", 0.7458, 0.1032, 0.658], ["O", 0.5453, 0.5176, 0.6014], ["Ge", 0.0618, 0.685, 0.6125], ["Ge", 0.304, 0.5142, 0.8864], ["O", 0.4744, 0.2378, 0.6315], ["O", 0.1945, 0.887, 0.7992], ["O", 0.4005, 0.9236, 0.6613], ["Ge", 0.5327, 0.1889, 0.947], ["Si", 0.3462, 0.6541, 0.8344], ["O", 0.6845, 0.7954, 0.599], ["O", 0.852, 0.9509, 0.9248], ["O", 0.9842, 0.5232, 0.5973], ["O", 0.8367, 0.2013, 0.8811], ["O", 0.1203, 0.0498, 0.77], ["O", 0.697, 0.2909, 0.831], ["O", 0.7749, 0.0975, 0.5951], ["O", 0.5274, 0.505, 0.963], ["Si", 0.2428, 0.5226, 0.9447], ["Ge", 0.0116, 0.2373, 0.8839], ["O", 0.9748, 0.753, 0.8876], ["Si", 0.699, 0.6578, 0.6107], ["Ge", 0.8104, 0.979, 0.6108], ["O", 0.7003, 0.6341, 0.9148], ["O", 0.473, 0.1432, 0.7116], ["O", 0.9266, 0.2042, 0.661], ["O", 0.0519, 0.6334, 0.7811], ["O", 0.3293, 0.5037, 0.8251], ["O", 0.317, 0.6609, 0.9631], ["Si", 0.0831, 0.9407, 0.7944], ["O", 0.6374, 0.3642, 0.6853], ["O", 0.1878, 0.0119, 0.8689], ["O", 0.0652, 0.0022, 0.8222], ["Ge", 0.7323, 0.1763, 0.9095], ["O", 0.636, 0.292, 0.7752], ["Si", 0.8769, 0.7069, 0.6601], ["O", 0.4632, 0.0061, 0.9589], ["O", 0.4039, 0.4401, 0.8751], ["O", 0.7272, 0.0573, 0.9697], ["Ge", 0.2658, 0.499, 0.6271], ["O", 0.938, 0.4194, 0.684], ["O", 0.1535, 0.3614, 0.6893], ["O", 0.1189, 0.9865, 0.9255], ["Ge", 0.717, 0.9532, 0.9428], ["O", 0.1091, 0.5093, 0.9278], ["O", 0.3518, 0.6637, 0.8669], ["Ge", 0.8226, 0.6014, 0.8986], ["O", 0.3494, 0.5444, 0.9198], ["O", 0.805, 0.4134, 0.7307], ["O", 0.2327, 0.7118, 0.6191], ["O", 0.9013, 0.0725, 0.7537], ["O", 0.2244, 0.6861, 0.6793], ["O", 0.1725, 0.9029, 0.6977], ["O", 0.8614, 0.2765, 0.9331], ["Si", 0.2075, 0.2578, 0.6998], ["Si", 0.6908, 0.4099, 0.7523], ["O", 0.9449, 0.8666, 0.6703], ["Ge", 0.7091, 0.4527, 0.8382], ["O", 0.5194, 0.0363, 0.8045], ["O", 0.645, 0.7895, 0.96], ["O", 0.2735, 0.8973, 0.9121], ["Ge", 0.6654, 0.2022, 0.8006], ["Ge", 0.5039, 0.8767, 0.7942], ["O", 0.6677, 0.3215, 0.5963], ["O", 0.1558, 0.8354, 0.9656], ["O", 0.1948, 0.3831, 0.9623], ["Ge", 0.2978, 0.8579, 0.6919], ["O", 0.1284, 0.41, 0.8757], ["O", 0.1547, 0.2173, 0.7306], ["O", 0.9678, 0.0007, 0.5993], ["Ge", 0.0237, 0.0693, 0.9342], ["O", 0.2838, 0.229, 0.8365], ["Ge", 0.3963, 0.407, 0.8408], ["O", 0.3179, 0.3795, 0.638], ["Ge", 0.2776, 0.9579, 0.9453], ["Ge", 0.1313, 0.9008, 0.896], ["O", 0.9936, 0.9488, 0.7221], ["Ge", 0.6759, 0.6422, 0.9493], ["Si", 0.7601, 0.062, 0.7646], ["O", 0.7623, 0.5593, 0.7669], ["O", 0.0226, 0.0879, 0.9681], ["Si", 0.201, 0.7437, 0.7951], ["O", 0.6733, 0.1857, 0.6405], ["O", 0.9863, 0.6832, 0.643], ["O", 0.8717, 0.5058, 0.9181], ["O", 0.9509, 0.4878, 0.9674], ["O", 0.735, 0.6678, 0.6423], ["O", 0.2448, 0.4953, 0.5918], ["O", 0.7369, 0.9558, 0.6426], ["Ge", 0.5655, 0.0523, 0.7151], ["O", 0.49, 0.0461, 0.5995], ["O", 0.2202, 0.6763, 0.8228], ["Si", 0.9487, 0.4477, 0.9371], ["O", 0.8339, 0.6922, 0.9647], ["O", 0.3755, 0.3185, 0.6974], ["O", 0.657, 0.3229, 0.9649], ["O", 0.0797, 0.2165, 0.9143], ["O", 0.3414, 0.7839, 0.7776], ["O", 0.493, 0.7791, 0.8224], ["Si", 0.0412, 0.0711, 0.7446], ["Si", 0.0337, 0.3629, 0.6704], ["O", 0.1107, 0.4529, 0.6438], ["O", 0.5898, 0.2078, 0.9135], ["O", 0.7343, 0.4895, 0.8721], ["O", 0.4163, 0.8859, 0.7177], ["O", 0.1187, 0.8388, 0.5948], ["O", 0.353, 0.1483, 0.9543], ["O", 0.1375, 0.1149, 0.6824], ["O", 0.8564, 0.5814, 0.8219], ["O", 0.3166, 0.2708, 0.5888], ["O", 0.6792, 0.0637, 0.6901], ["Ge", 0.324, 0.7504, 0.649], ["O", 0.8513, 0.6218, 0.688], ["Si", 0.1427, 0.0959, 0.8478], ["Si", 0.0608, 0.9553, 0.6928], ["Ge", 0.4195, 0.3427, 0.6171], ["O", 0.4073, 0.6552, 0.6407], ["O", 0.649, 0.905, 0.7755], ["O", 0.0282, 0.1282, 0.861], ["Si", 0.5078, 0.3039, 0.7066], ["Ge", 0.8124, 0.4537, 0.6965], ["O", 0.9323, 0.8091, 0.787], ["Ge", 0.8988, 0.6393, 0.789], ["O", 0.6736, 0.0989, 0.7428], ["O", 0.5578, 0.4504, 0.8271], ["O", 0.6395, 0.9957, 0.9169], ["O", 0.5588, 0.3889, 0.7347], ["O", 0.8224, 0.6562, 0.5949]]}, "structure_after_r2scan": {"lattice_angstrom": [[9.567, 5.524, 0.0], [-9.567, 5.524, 0.0], [0.0, 0.0, 50.001]], "sites_fractional": [["Ga", 0.9996, 0.5014, 0.5625], ["Ga", 0.165, 0.8365, 0.5603], ["Ga", 0.9953, 0.9956, 0.5626], ["Ga", 0.1811, 0.3399, 0.5627], ["Ga", 0.3243, 0.65, 0.5623], ["Ga", 0.3309, 0.1723, 0.5597], ["Ga", 0.5038, 0.495, 0.5597], ["Ga", 0.6641, 0.827, 0.56], ["Ga", 0.5006, 0.0076, 0.5643], ["Ga", 0.6722, 0.332, 0.5603], ["Ga", 0.8373, 0.6653, 0.5589], ["Ga", 0.8305, 0.1606, 0.5608], ["N", 0.1694, 0.6673, 0.5489], ["N", 0.3337, 0.0043, 0.549], ["N", 0.1581, 0.1631, 0.5482], ["N", 0.3418, 0.4985, 0.5466], ["N", 0.4936, 0.8295, 0.5525], ["N", 0.5053, 0.3323, 0.5474], ["N", 0.6657, 0.6633, 0.5477], ["N", 0.829, 0.993, 0.5478], ["N", 0.6669, 0.1633, 0.5476], ["N", 0.8352, 0.4982, 0.5472], ["N", 0.998, 0.835, 0.5469], ["N", 0.0044, 0.3329, 0.5512], ["Ga", 0.1668, 0.6667, 0.5097], ["Ga", 0.3337, 0.0008, 0.5097], ["Ga", 0.1645, 0.1659, 0.5094], ["Ga", 0.3342, 0.4996, 0.5084], ["Ga", 0.4984, 0.8332, 0.5106], ["Ga", 0.5012, 0.3334, 0.5087], ["Ga", 0.6665, 0.6661, 0.5087], ["Ga", 0.8337, 0.9993, 0.5092], ["Ga", 0.6664, 0.166, 0.5093], ["Ga", 0.8336, 0.4994, 0.5089], ["Ga", 0.9997, 0.8345, 0.5088], ["Ga", 0.0008, 0.3335, 0.5105], ["N", 0.0, 0.5, 0.4964], ["N", 0.1667, 0.8333, 0.4964], ["N", 0.0, 0.0, 0.4964], ["N", 0.1667, 0.3333, 0.4964], ["N", 0.3333, 0.6667, 0.4964], ["N", 0.3333, 0.1667, 0.4964], ["N", 0.5, 0.5, 0.4964], ["N", 0.6667, 0.8333, 0.4964], ["N", 0.5, 0.0, 0.4964], ["N", 0.6667, 0.3333, 0.4964], ["N", 0.8333, 0.6667, 0.4964], ["N", 0.8333, 0.1667, 0.4964], ["Ga", 0.0, 0.5, 0.4573], ["Ga", 0.1667, 0.8333, 0.4573], ["Ga", 0.0, 0.0, 0.4573], ["Ga", 0.1667, 0.3333, 0.4573], ["Ga", 0.3333, 0.6667, 0.4573], ["Ga", 0.3333, 0.1667, 0.4573], ["Ga", 0.5, 0.5, 0.4573], ["Ga", 0.6667, 0.8333, 0.4573], ["Ga", 0.5, 0.0, 0.4573], ["Ga", 0.6667, 0.3333, 0.4573], ["Ga", 0.8333, 0.6667, 0.4573], ["Ga", 0.8333, 0.1667, 0.4573], ["N", 0.1667, 0.6667, 0.4445], ["N", 0.3333, 1.0, 0.4445], ["N", 0.1667, 0.1667, 0.4445], ["N", 0.3333, 0.5, 0.4445], ["N", 0.5, 0.8333, 0.4445], ["N", 0.5, 0.3333, 0.4445], ["N", 0.6667, 0.6667, 0.4445], ["N", 0.8333, 1.0, 0.4445], ["N", 0.6667, 0.1667, 0.4445], ["N", 0.8333, 0.5, 0.4445], ["N", 0.0, 0.8333, 0.4445], ["N", 1.0, 0.3333, 0.4445], ["Ga", 0.1667, 0.6667, 0.4053], ["Ga", 0.3333, 1.0, 0.4053], ["Ga", 0.1667, 0.1667, 0.4053], ["Ga", 0.3333, 0.5, 0.4053], ["Ga", 0.5, 0.8333, 0.4053], ["Ga", 0.5, 0.3333, 0.4053], ["Ga", 0.6667, 0.6667, 0.4053], ["Ga", 0.8333, 1.0, 0.4053], ["Ga", 0.6667, 0.1667, 0.4053], ["Ga", 0.8333, 0.5, 0.4053], ["Ga", 0.0, 0.8333, 0.4053], ["Ga", 1.0, 0.3333, 0.4053], ["N", 0.0, 0.5, 0.3925], ["N", 0.1667, 0.8333, 0.3925], ["N", 0.0, 0.0, 0.3925], ["N", 0.1667, 0.3333, 0.3925], ["N", 0.3333, 0.6667, 0.3925], ["N", 0.3333, 0.1667, 0.3925], ["N", 0.5, 0.5, 0.3925], ["N", 0.6667, 0.8333, 0.3925], ["N", 0.5, 0.0, 0.3925], ["N", 0.6667, 0.3333, 0.3925], ["N", 0.8333, 0.6667, 0.3925], ["N", 0.8333, 0.1667, 0.3925], ["Ga", 0.0, 0.5, 0.3534], ["Ga", 0.1667, 0.8333, 0.3534], ["Ga", 0.0, 0.0, 0.3534], ["Ga", 0.1667, 0.3333, 0.3534], ["Ga", 0.3333, 0.6667, 0.3534], ["Ga", 0.3333, 0.1667, 0.3534], ["Ga", 0.5, 0.5, 0.3534], ["Ga", 0.6667, 0.8333, 0.3534], ["Ga", 0.5, 0.0, 0.3534], ["Ga", 0.6667, 0.3333, 0.3534], ["Ga", 0.8333, 0.6667, 0.3534], ["Ga", 0.8333, 0.1667, 0.3534], ["N", 0.1667, 0.6667, 0.3406], ["N", 0.3333, 1.0, 0.3406], ["N", 0.1667, 0.1667, 0.3406], ["N", 0.3333, 0.5, 0.3406], ["N", 0.5, 0.8333, 0.3406], ["N", 0.5, 0.3333, 0.3406], ["N", 0.6667, 0.6667, 0.3406], ["N", 0.8333, 1.0, 0.3406], ["N", 0.6667, 0.1667, 0.3406], ["N", 0.8333, 0.5, 0.3406], ["N", 0.0, 0.8333, 0.3406], ["N", 1.0, 0.3333, 0.3406], ["H", 0.3333, 1.0, 0.3202], ["H", 0.1667, 0.1667, 0.3202], ["H", 0.3333, 0.5, 0.3202], ["H", 0.5, 0.8333, 0.3202], ["H", 0.6667, 0.6667, 0.3202], ["H", 0.6667, 0.1667, 0.3202], ["H", 0.8333, 0.5, 0.3202], ["H", 0.0, 0.8333, 0.3202], ["H", 1.0, 0.3333, 0.3202], ["Ga", 0.9957, 0.4986, 0.0015], ["Ga", 0.1652, 0.8313, 0.0014], ["Ga", 0.0039, 0.0058, 0.0008], ["Ga", 0.1682, 0.3371, 0.9974], ["Ga", 0.3304, 0.6651, 0.9994], ["Ga", 0.336, 0.1683, 0.0007], ["Ga", 0.5007, 0.5022, 0.9995], ["Ga", 0.6658, 0.8328, 0.0001], ["Ga", 0.5035, 0.0028, 0.9981], ["Ga", 0.67, 0.3378, 0.002], ["Ga", 0.8356, 0.6699, 0.0007], ["Ga", 0.8277, 0.1574, 0.0001], ["N", 0.165, 0.6653, 0.0134], ["N", 0.3364, 0.0019, 0.0123], ["N", 0.1739, 0.1736, 0.0125], ["N", 0.3348, 0.5015, 0.0127], ["N", 0.4995, 0.8356, 0.0113], ["N", 0.499, 0.3344, 0.0126], ["N", 0.6659, 0.6683, 0.0132], ["N", 0.8332, 0.9951, 0.0136], ["N", 0.6652, 0.1672, 0.0132], ["N", 0.8317, 0.5036, 0.0145], ["N", 0.0019, 0.8381, 0.0132], ["N", 0.9963, 0.3276, 0.0115], ["Ga", 0.1667, 0.6664, 0.0521], ["Ga", 0.3344, 0.0006, 0.0517], ["Ga", 0.1682, 0.1686, 0.0517], ["Ga", 0.3336, 0.5001, 0.0514], ["Ga", 0.4998, 0.8338, 0.0512], ["Ga", 0.4995, 0.3339, 0.0519], ["Ga", 0.6664, 0.6669, 0.0519], ["Ga", 0.8331, 0.9989, 0.0522], ["Ga", 0.6662, 0.1662, 0.0519], ["Ga", 0.8331, 0.5008, 0.0526], ["Ga", 0.9998, 0.834, 0.052], ["Ga", 0.9997, 0.332, 0.0512], ["N", 0.0, 0.5, 0.0647], ["N", 0.1667, 0.8333, 0.0647], ["N", 0.0, 0.0, 0.0647], ["N", 0.1667, 0.3333, 0.0647], ["N", 0.3333, 0.6667, 0.0647], ["N", 0.3333, 0.1667, 0.0647], ["N", 0.5, 0.5, 0.0647], ["N", 0.6667, 0.8333, 0.0647], ["N", 0.5, 0.0, 0.0647], ["N", 0.6667, 0.3333, 0.0647], ["N", 0.8333, 0.6667, 0.0647], ["N", 0.8333, 0.1667, 0.0647], ["Ga", 0.0, 0.5, 0.1039], ["Ga", 0.1667, 0.8333, 0.1039], ["Ga", 0.0, 0.0, 0.1039], ["Ga", 0.1667, 0.3333, 0.1039], ["Ga", 0.3333, 0.6667, 0.1039], ["Ga", 0.3333, 0.1667, 0.1039], ["Ga", 0.5, 0.5, 0.1039], ["Ga", 0.6667, 0.8333, 0.1039], ["Ga", 0.5, 0.0, 0.1039], ["Ga", 0.6667, 0.3333, 0.1039], ["Ga", 0.8333, 0.6667, 0.1039], ["Ga", 0.8333, 0.1667, 0.1039], ["N", 0.1667, 0.6667, 0.1167], ["N", 0.3333, 1.0, 0.1167], ["N", 0.1667, 0.1667, 0.1167], ["N", 0.3333, 0.5, 0.1167], ["N", 0.5, 0.8333, 0.1167], ["N", 0.5, 0.3333, 0.1167], ["N", 0.6667, 0.6667, 0.1167], ["N", 0.8333, 1.0, 0.1167], ["N", 0.6667, 0.1667, 0.1167], ["N", 0.8333, 0.5, 0.1167], ["N", 0.0, 0.8333, 0.1167], ["N", 1.0, 0.3333, 0.1167], ["Ga", 0.1667, 0.6667, 0.1558], ["Ga", 0.3333, 1.0, 0.1558], ["Ga", 0.1667, 0.1667, 0.1558], ["Ga", 0.3333, 0.5, 0.1558], ["Ga", 0.5, 0.8333, 0.1558], ["Ga", 0.5, 0.3333, 0.1558], ["Ga", 0.6667, 0.6667, 0.1558], ["Ga", 0.8333, 1.0, 0.1558], ["Ga", 0.6667, 0.1667, 0.1558], ["Ga", 0.8333, 0.5, 0.1558], ["Ga", 0.0, 0.8333, 0.1558], ["Ga", 1.0, 0.3333, 0.1558], ["N", 0.0, 0.5, 0.1686], ["N", 0.1667, 0.8333, 0.1686], ["N", 0.0, 0.0, 0.1686], ["N", 0.1667, 0.3333, 0.1686], ["N", 0.3333, 0.6667, 0.1686], ["N", 0.3333, 0.1667, 0.1686], ["N", 0.5, 0.5, 0.1686], ["N", 0.6667, 0.8333, 0.1686], ["N", 0.5, 0.0, 0.1686], ["N", 0.6667, 0.3333, 0.1686], ["N", 0.8333, 0.6667, 0.1686], ["N", 0.8333, 0.1667, 0.1686], ["Ga", 0.0, 0.5, 0.2078], ["Ga", 0.1667, 0.8333, 0.2078], ["Ga", 0.0, 0.0, 0.2078], ["Ga", 0.1667, 0.3333, 0.2078], ["Ga", 0.3333, 0.6667, 0.2078], ["Ga", 0.3333, 0.1667, 0.2078], ["Ga", 0.5, 0.5, 0.2078], ["Ga", 0.6667, 0.8333, 0.2078], ["Ga", 0.5, 0.0, 0.2078], ["Ga", 0.6667, 0.3333, 0.2078], ["Ga", 0.8333, 0.6667, 0.2078], ["Ga", 0.8333, 0.1667, 0.2078], ["N", 0.1667, 0.6667, 0.2206], ["N", 0.3333, 1.0, 0.2206], ["N", 0.1667, 0.1667, 0.2206], ["N", 0.3333, 0.5, 0.2206], ["N", 0.5, 0.8333, 0.2206], ["N", 0.5, 0.3333, 0.2206], ["N", 0.6667, 0.6667, 0.2206], ["N", 0.8333, 1.0, 0.2206], ["N", 0.6667, 0.1667, 0.2206], ["N", 0.8333, 0.5, 0.2206], ["N", 0.0, 0.8333, 0.2206], ["N", 1.0, 0.3333, 0.2206], ["H", 0.3333, 1.0, 0.241], ["H", 0.1667, 0.1667, 0.241], ["H", 0.3333, 0.5, 0.241], ["H", 0.5, 0.8333, 0.241], ["H", 0.6667, 0.6667, 0.241], ["H", 0.6667, 0.1667, 0.241], ["H", 0.8333, 0.5, 0.241], ["H", 0.0, 0.8333, 0.241], ["H", 1.0, 0.3333, 0.241], ["O", 0.8082, 0.1954, 0.7891], ["Si", 0.5793, 0.1955, 0.616], ["Ge", 0.748, 0.1103, 0.6579], ["O", 0.5487, 0.5232, 0.602], ["Ge", 0.0661, 0.6928, 0.6131], ["Ge", 0.3073, 0.5281, 0.8866], ["O", 0.4741, 0.2435, 0.6312], ["O", 0.1984, 0.9054, 0.8004], ["O", 0.4024, 0.9342, 0.6629], ["Ge", 0.5347, 0.1969, 0.9475], ["Si", 0.3524, 0.6744, 0.8353], ["O", 0.6865, 0.8003, 0.5994], ["O", 0.8551, 0.963, 0.9246], ["O", 0.9903, 0.5317, 0.5976], ["O", 0.8389, 0.2182, 0.8815], ["O", 0.129, 0.0697, 0.7705], ["O", 0.7064, 0.3126, 0.8311], ["O", 0.7769, 0.1024, 0.5954], ["O", 0.5265, 0.5105, 0.9629], ["Si", 0.2434, 0.5295, 0.9447], ["Ge", 0.0137, 0.2534, 0.8842], ["O", 0.9785, 0.7719, 0.8879], ["Si", 0.7018, 0.6639, 0.6112], ["Ge", 0.8125, 0.9845, 0.6112], ["O", 0.7028, 0.6456, 0.9149], ["O", 0.4768, 0.1523, 0.7126], ["O", 0.9295, 0.2129, 0.6588], ["O", 0.0602, 0.6533, 0.7815], ["O", 0.3368, 0.5257, 0.8254], ["O", 0.3179, 0.667, 0.9634], ["Si", 0.0878, 0.959, 0.7948], ["O", 0.6414, 0.3667, 0.6849], ["O", 0.192, 0.0311, 0.8688], ["O", 0.0646, 0.0176, 0.8225], ["Ge", 0.7339, 0.1881, 0.9099], ["O", 0.6451, 0.3137, 0.7756], ["Si", 0.8802, 0.7136, 0.6608], ["O", 0.4635, 0.0127, 0.9588], ["O", 0.4065, 0.4543, 0.875], ["O", 0.728, 0.063, 0.9696], ["Ge", 0.273, 0.513, 0.6274], ["O", 0.942, 0.4238, 0.6838], ["O", 0.1564, 0.3653, 0.688], ["O", 0.1241, 0.005, 0.9255], ["Ge", 0.7178, 0.9604, 0.9425], ["O", 0.1109, 0.5183, 0.9278], ["O", 0.3566, 0.6801, 0.8678], ["Ge", 0.8281, 0.6178, 0.8985], ["O", 0.3509, 0.5523, 0.92], ["O", 0.81, 0.4197, 0.7304], ["O", 0.2375, 0.7239, 0.6205], ["O", 0.9083, 0.0889, 0.7545], ["O", 0.229, 0.6947, 0.6807], ["O", 0.1735, 0.9061, 0.7004], ["O", 0.8612, 0.2891, 0.9337], ["Si", 0.2129, 0.2653, 0.6993], ["Si", 0.6995, 0.4255, 0.7516], ["O", 0.9499, 0.8721, 0.6717], ["Ge", 0.714, 0.4727, 0.8377], ["O", 0.5278, 0.058, 0.8052], ["O", 0.6468, 0.7961, 0.9597], ["O", 0.2762, 0.9129, 0.9119], ["Ge", 0.6741, 0.223, 0.8008], ["Ge", 0.5111, 0.8975, 0.7953], ["O", 0.6703, 0.326, 0.5964], ["O", 0.1557, 0.8446, 0.9653], ["O", 0.1937, 0.3895, 0.9624], ["Ge", 0.3016, 0.8656, 0.6937], ["O", 0.1321, 0.4251, 0.8757], ["O", 0.1599, 0.2297, 0.7303], ["O", 0.9697, 0.006, 0.5995], ["Ge", 0.0254, 0.0838, 0.9344], ["O", 0.282, 0.2472, 0.836], ["Ge", 0.3987, 0.4239, 0.8406], ["O", 0.3203, 0.3891, 0.6379], ["Ge", 0.28, 0.9672, 0.9455], ["Ge", 0.1356, 0.9201, 0.896], ["O", 0.9974, 0.9609, 0.7232], ["Ge", 0.6754, 0.648, 0.9493], ["Si", 0.7675, 0.0796, 0.7653], ["O", 0.7757, 0.5791, 0.7646], ["O", 0.0216, 0.0952, 0.9684], ["Si", 0.2076, 0.7638, 0.7959], ["O", 0.6696, 0.1876, 0.6408], ["O", 0.9884, 0.6894, 0.6434], ["O", 0.8762, 0.5191, 0.9174], ["O", 0.9556, 0.5042, 0.9672], ["O", 0.7395, 0.6767, 0.6427], ["O", 0.2552, 0.5094, 0.5922], ["O", 0.7387, 0.9611, 0.643], ["Ge", 0.572, 0.0638, 0.7154], ["O", 0.4899, 0.0519, 0.5993], ["O", 0.2265, 0.6966, 0.8236], ["Si", 0.9511, 0.4608, 0.9371], ["O", 0.8326, 0.6962, 0.9648], ["O", 0.3809, 0.327, 0.697], ["O", 0.6599, 0.3297, 0.9654], ["O", 0.0794, 0.2315, 0.9148], ["O", 0.349, 0.8063, 0.7786], ["O", 0.4992, 0.8013, 0.8238], ["Si", 0.0472, 0.0863, 0.7451], ["Si", 0.0372, 0.369, 0.6694], ["O", 0.1157, 0.464, 0.6435], ["O", 0.5903, 0.2183, 0.9139], ["O", 0.7402, 0.5108, 0.8715], ["O", 0.4254, 0.896, 0.7185], ["O", 0.1213, 0.8446, 0.5948], ["O", 0.3554, 0.1568, 0.9556], ["O", 0.1442, 0.1195, 0.6829], ["O", 0.8574, 0.6017, 0.8207], ["O", 0.3194, 0.2787, 0.5884], ["O", 0.6895, 0.0789, 0.6907], ["Ge", 0.3278, 0.7612, 0.6504], ["O", 0.8523, 0.6253, 0.6882], ["Si", 0.1437, 0.1131, 0.8478], ["Si", 0.0649, 0.9616, 0.6942], ["Ge", 0.4198, 0.3495, 0.6171], ["O", 0.4123, 0.6671, 0.6418], ["O", 0.6567, 0.9242, 0.777], ["O", 0.0287, 0.1425, 0.8616], ["Si", 0.513, 0.3126, 0.7064], ["Ge", 0.8162, 0.4577, 0.6962], ["O", 0.9388, 0.8283, 0.7861], ["Ge", 0.9057, 0.6587, 0.788], ["O", 0.6793, 0.1126, 0.7432], ["O", 0.5593, 0.4641, 0.8269], ["O", 0.6419, 0.0068, 0.9169], ["O", 0.5673, 0.4029, 0.7339], ["O", 0.8245, 0.6623, 0.5952]]}, "definitions": "The barrier for holes is the channel's valence edge less the insulator's, and that for electrons is the insulator's conduction edge less the channel's. By our own rule, the glass's valence edge passes over one filled level for every 20 anions, which in oxides usually puts it 0.2 to 0.7 eV under the highest, and with nitrogen can put it further. Its conduction edge passes over up to as many empty levels that are spread over fewer than ten atoms.", "run_times": ["r²SCAN and HSE06 on the channel's crystal (4 atoms): 11 s on 16 vCPUs (Intel Xeon).", "melt, quench and vibrations of the glass with PET-MAD, 6 runs (114 atoms): 2,387 to 2,602 s each on 4 vCPUs (AMD EPYC).", "r²SCAN relaxation of the glass in the DFT code, 6 runs (114 atoms): 89 to 183 s each on 16 vCPUs (AMD EPYC).", "levels of the glass in the DFT code, once with HSE06 and twice with dielectric-dependent PBE0, 6 runs (114 atoms): 333 to 648 s each on 16 vCPUs (AMD EPYC, Intel Xeon).", "melt and quench of the insulator on the channel with PET-MAD, 10 runs (297 atoms): 989 to 3,298 s each on 16 vCPUs (AMD EPYC, Intel Xeon).", "r²SCAN relaxation of the stack in the DFT code, 10 runs (387 atoms): 531 to 1,775 s each on 16 vCPUs (AMD EPYC, Intel Xeon)."]}